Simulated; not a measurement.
{"formula": "CeSb3S6", "space_group": "P2_1/m", "property": "Mössbauer parameters", "of": {"nucleus": "121Sb"}, "method": {"name": "r²SCAN+rVV10", "program": "dft", "known_error": "In our tests its isomer shifts missed 16 measured ones by 0.5 mm/s on average, and its quadrupole couplings missed 83 measured ones of various elements, three of them Sb's, by 10% in the median."}, "notes": ["The parameters are for atoms at rest. Velocities are for the γ ray of 37.13 keV. The coupling is eQVzz, for the ground level's tabulated quadrupole moment Q of −543 mb (Stone, IAEA, INDC(NDS)-0833, 2021). A site's number counts its element's sites in the structure's order.", "The hyperfine field rests on the calculated magnetic order, leaves out its orbital and dipolar parts, and isn't given as a value. At Sb in Pd₂MnSb it was 15% too large (Phys. Rev. C 13, OSTI 7362589).", "The isomer shift is against InSb, from the density at the nucleus by a straight line that is fitted to the measured shifts of 16 sites. In our tests that line put InSb itself at +0.47 mm/s, and not at zero. How well it ranks similar crystals hasn't been tested.", "Spin–orbit coupling is left out, which can move the gradients at and beside Ce and Sb. In our tests it moved some heavy elements' by next to nothing, and Bi's in Bi₂Se₃ by over half.", "The gradients are those of the magnetic state, whose order, uneven filling of the orbitals or slight distortion can give a site a gradient or an asymmetry that the structure's symmetry forbids.", "The remaining notes are on the crystal's structure and ground state.", "r²SCAN leaves the 4f electron of trivalent Ce at the Fermi level, which can make an insulator a metal. A partly filled 4f shell has several states in r²SCAN, and a calculation can end in one that is up to 0.1 eV per atom above the lowest.", "The ground state's two gaps alone don't show whether spin–orbit coupling has inverted the bands.", "Beside the open 4f shell of trivalent Ce, Eu or Yb, the gap in r²SCAN+rVV10 usually opens at the 4f levels, and was 4 to 8 times too narrow in our tests on five oxides.", "r²SCAN+rVV10 can choose the wrong magnetic order, or give one to a crystal that really has none."], "caution": "The crystal's structure or ground state is in some doubt; see the notes after the results.", "structure": {"cell": {"a": 11.372, "b": 3.876, "c": 11.613, "beta": 99.63}, "sites": [["Ce", "2e", 0.1847, 0.25, 0.0248], ["Sb", "2e", 0.3368, 0.25, 0.415], ["Sb", "2e", 0.5819, 0.25, 0.1637], ["Sb", "2e", 0.9733, 0.25, 0.699], ["S", "2e", 0.1212, 0.25, 0.447], ["S", "2e", 0.2724, 0.25, 0.7901], ["S", "2e", 0.6214, 0.25, 0.4432], ["S", "2e", 0.619, 0.25, 0.9611], ["S", "2e", 0.7881, 0.25, 0.7805], ["S", "2e", 0.9594, 0.25, 0.1189]], "relaxed_in": "r²SCAN+rVV10", "starting_structure": "a calculated one from the Alexandria database"}, "values": {"sites": {"Sb1": {"isomer_shift_mm_per_s": -5.97, "quadrupole_coupling_mm_per_s": 7.86, "Vzz_1e21_V_per_m2": -17.9, "asymmetry": 0.45, "Vzz_axis": "at 61° to its shortest bond (to S)", "contact_hyperfine_field_T": null}, "Sb2": {"isomer_shift_mm_per_s": -5.27, "quadrupole_coupling_mm_per_s": 10.24, "Vzz_1e21_V_per_m2": -23.3, "asymmetry": 0.23, "Vzz_axis": "at 37° to its shortest bond (to S)", "contact_hyperfine_field_T": null}, "Sb3": {"isomer_shift_mm_per_s": -6.55, "quadrupole_coupling_mm_per_s": 10.42, "Vzz_1e21_V_per_m2": -23.8, "asymmetry": 0.12, "Vzz_axis": "at 12° to its shortest bond (to S)", "contact_hyperfine_field_T": null}}, "mean_isomer_shift_mm_per_s": -5.93}, "ground_state": {"method": "r²SCAN+rVV10", "program": "dft", "energy_above_hull_meV_per_atom": 10, "magnetic_order": "ferromagnetic", "kind_of_order_is_decided_in_this_method": false}, "notes_on_the_results": {"notes": ["At Sb1 the calculation gives a contact hyperfine field of −0.9 T, counted as positive along the crystal's net spin moment.", "At Sb2 the calculation gives a contact hyperfine field of −1.2 T, counted as positive along the crystal's net spin moment.", "At Sb3 the calculation gives a contact hyperfine field of −1.3 T, counted as positive along the crystal's net spin moment.", "By Löwdin's projections, Sb1's valence shell holds 1.86 s and 2.37 p electrons, of which the p orbital along the axis of Vzz holds 0.90 electrons, and the two across it 0.74 each on average; Sb2's valence shell holds 1.83 s and 2.40 p electrons, of which the p orbital along the axis of Vzz holds 0.94 electrons, and the two across it 0.73 each on average; Sb3's valence shell holds 1.87 s and 2.32 p electrons, of which the p orbital along the axis of Vzz holds 0.87 electrons, and the two across it 0.73 each on average. These counts move charge from anions to cations, so they compare only between sites with like neighbours, and to about 0.03 electron. In our tests such counts followed large changes of a gradient, but not always those of about 10%. In a few test crystals an s electron was worth about −19 mm/s of shift, and a p electron +1.", "The remaining notes are on the crystal's structure and ground state.", "The magnetic order is undecided, since the lowest states are too close to rank with confidence.", "A distortion to a lower symmetry shifts atoms by up to 0.02 Å, which is averaged out in the structure that is given."]}, "run_times": {"this_property": ["r²SCAN+rVV10 single point with electric field gradients, with its SCF unconverged, 2 runs (40 atoms, 48 k-points, spin-polarised): 26 to 42 min each on 16 vCPUs (Intel Xeon).", "r²SCAN+rVV10 single point with electric field gradients (40 atoms, 48 k-points, spin-polarised): 33 min on 32 vCPUs (Intel Xeon).", "r²SCAN+rVV10 single point, with its SCF unconverged (40 atoms, 48 k-points, spin-polarised): 23 min on 16 vCPUs (Intel Xeon).", "r²SCAN+rVV10 single point (40 atoms, 48 k-points, spin-polarised): 52 min on 32 vCPUs (Intel Xeon).", "Together these used 70 vCPU-hours."]}}